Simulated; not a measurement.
{"material": "P6₃/mmc Zn(0001) on Fm-3m Au(111)", "family": "joints between two conductors", "design": {"substrate": "Au", "film": "Zn", "fit": 1}, "method": "One abrupt interface between two stoichiometric slabs in vacuum, at 0 K, with the film strained to the substrate. Indices are on the axes of each space group's standard setting. Each crystal was relaxed beforehand in r²SCAN+rVV10 in VASP. The learned potential PET-MAD ranked its faces and endings, and with D3 chose the arrangement, and but for magnetic metals and some other magnets set the film's thinning and inner displacements and each slab's far face, which DFT holds as they are. r²SCAN+rVV10 in our DFT code (PAW, 480 eV, dipole correction) relaxed up to 6 Å on each side of the interface, and the same atoms of each slab alone, for up to three pairs of endings. The values are those of the pair with the highest work of separation less the cost of its two cuts, which is the potential's less what the bare slabs gain in DFT.", "check_against_measurements": {"summary": "The works were compared with published values for 30 pairs. The 6 pairs of solid elements, whose values rest on estimated surface energies, were 0.27 J/m² off (root mean square), but the 24 of a metal on a carbide, nitride or boride, mostly measured as liquid drops and then raised by 28% (the median by which the solid metals' calculated surface energies exceed their liquids' measured surface tensions), were 1.3 J/m² too high on average, and their differences hardly beat predicting none (1.15 against 1.26 J/m²). The work functions of 41 faces, nearly all of elements, were 0.31 eV off, and 0.11 eV too low on average. Works between other compounds, and the distance, are unchecked. About a fifth of the library was added after this comparison: most of its magnets, ordered alloys and semimetals, every crystal of over 24 atoms, and those with Pr, Nd or a noble gas.", "properties": {"work of separation": {"bar": "missed, with an error in a change of 1.18 J/m², against a bar of 0.45 and 1.44 for predicting no change", "least_change_taken_as_resolved": "1.45 J/m²"}, "contact potential": {"bar": "missed, with an error in a change of 0.41 eV, against a bar of 0.30 and 0.82 for predicting no change", "least_change_taken_as_resolved": "0.45 eV"}}}, "warnings": ["Nothing tests how far the two crystals would react in time, or whether this interface could be grown. Other faces, endings or oxygen contents can give very different values."], "substrate": {"formula": "Au", "space_group": "Fm-3m", "lattice_lengths_A": [4.112, 4.112, 4.112], "face": "(111)", "cells_in_the_ending": 1, "outer_planes_before_relaxing": "Au, Au at 2.4 Å", "bare_work_function_eV": 5.25}, "film": {"formula": "Zn", "space_group": "P6_3/mmc", "lattice_lengths_A": [2.628, 2.628, 4.727], "face": "(0001)", "cells_in_the_ending": 1, "outer_planes_before_relaxing": "Zn, Zn at 2.4 Å", "note": "The lattice lengths are the unstrained crystal's, and the bare levels the strained film's.", "bare_work_function_eV": 4.2}, "fit": "9 cells of Zn(0001) on 7 of Au(111), with [1-210] along [2-31], in 51.2 Å² and 80 atoms; the film is strained by −2.4% and −2.4% in the plane and +5.3% along its normal", "values": {"work_of_separation_J_per_m2": 1.87, "shortest_distance_across_A": 2.66, "contact_potential_eV": -1.05}, "standard_errors": {}, "definitions": {"work_of_separation_J_per_m2": "The energy to part the interface into two relaxed slabs, with the film still strained.", "shortest_distance_across_A": "The shortest distance between an atom of the substrate and one of the film.", "contact_potential_eV": "The film's work function less the substrate's, on the bare faces that join."}, "search": ["the learned potential PET-MAD, with D3's dispersion, relaxed 32 placings, and has a work of separation of 1.93 J/m² for this one", "Zn ends, before relaxing and in one cell of its face, in Zn, Zn at 2.4 Å"], "other_endings": [], "bonding": "shortest distance across 2.66 Å (Zn–Au, the film's atom first); contacts within 1.17 times their covalent radii and 0.7 Å of both atoms' shortest: Zn–Au 31.2 per nm² at 2.66–3.01 Å", "structure": {"cell_A": [[-1.454, 7.554, 0.0], [-5.815, -5.036, 0.0], [0.0, 0.0, 35.84]], "symbols": "Au Au Au Au Au Au Au Au Au Au Au Au Au Au Au Au Au Au Au Au Au Au Au Au Au Au Au Au Au Au Au Au Au Au Au Zn Zn Zn Zn Zn Zn Zn Zn Zn Zn Zn Zn Zn Zn Zn Zn Zn Zn Zn Zn Zn Zn Zn Zn Zn Zn Zn Zn Zn Zn Zn Zn Zn Zn Zn Zn Zn Zn Zn Zn Zn Zn Zn Zn Zn", "substrate_atoms": 35, "positions_from_the_learned_potential_A": [[-4.36, -0.84, 6.92], [-4.36, -2.52, 9.35], [-2.91, -1.68, 11.72], [-4.36, -0.87, 14.08], [-4.37, -2.55, 16.64], [-5.81, 1.68, 6.92], [-5.81, -0.0, 9.35], [-4.36, 0.84, 11.72], [-5.79, 1.69, 14.09], [-5.79, -0.01, 16.39], [-2.91, 1.68, 6.92], [-2.91, -0.0, 9.35], [-1.45, 0.84, 11.72], [-2.92, 1.69, 14.09], [-2.89, 0.01, 16.42], [-4.36, 4.19, 6.92], [-4.36, 2.51, 9.35], [-2.91, 3.36, 11.72], [-4.36, 4.19, 14.2], [-4.36, 2.53, 16.7], [-5.81, -3.36, 6.92], [-1.45, 7.55, 9.35], [-5.81, 3.36, 11.72], [-5.8, -3.36, 14.1], [-1.46, 7.54, 16.44], [-1.45, 4.19, 6.92], [-1.45, 2.51, 9.35], [-5.81, -1.68, 11.72], [-1.48, 4.21, 14.09], [-1.47, 2.54, 16.41], [-1.45, -0.84, 6.92], [-2.91, 5.03, 9.35], [-1.45, 5.88, 11.72], [-1.46, -0.85, 14.09], [-2.94, 5.04, 16.64], [-4.32, 0.19, 28.92], [-5.78, -0.09, 26.43], [-4.31, 0.2, 24.0], [-5.78, -0.07, 20.91], [-4.3, 0.23, 18.65], [-6.74, 1.03, 28.92], [-2.39, 5.78, 26.43], [-6.74, 1.04, 24.0], [-2.35, 5.82, 21.68], [-6.74, 1.07, 18.62], [-1.9, -0.65, 28.92], [-3.35, -0.93, 26.43], [-1.89, -0.64, 24.0], [-3.35, -0.89, 21.57], [-1.87, -0.66, 18.79], [-4.81, 2.71, 28.92], [-6.26, 2.43, 26.43], [-4.8, 2.72, 24.0], [-6.28, 2.43, 21.59], [-4.79, 2.69, 19.38], [-5.77, -4.01, 28.92], [-1.42, 0.75, 26.43], [-5.77, -4.0, 24.0], [-1.42, 0.76, 21.08], [-5.71, -3.96, 18.86], [-2.38, 1.87, 28.92], [-3.84, 1.59, 26.43], [-2.38, 1.88, 24.0], [-3.83, 1.56, 21.68], [-2.4, 1.9, 18.8], [-3.84, -2.33, 28.92], [-5.29, -2.61, 26.43], [-3.83, -2.32, 24.0], [-5.31, -2.58, 21.63], [-3.82, -2.28, 19.29], [-6.26, -1.49, 28.92], [-1.9, 3.27, 26.43], [-6.25, -1.48, 24.0], [-1.87, 3.28, 21.56], [-6.23, -1.49, 18.61], [-2.87, 4.38, 28.92], [-4.32, 4.1, 26.43], [-2.86, 4.39, 24.0], [-4.31, 4.13, 21.57], [-2.82, 4.41, 19.29]], "relaxed_positions_A": [[-4.36, -0.84, 6.92], [-4.36, -2.52, 9.35], [-2.91, -1.68, 11.72], [-4.35, -0.86, 14.07], [-4.36, -2.54, 16.61], [-5.81, 1.68, 6.92], [-5.81, -0.0, 9.35], [-4.36, 0.84, 11.72], [-5.79, 1.7, 14.07], [-5.81, 0.0, 16.37], [-2.91, 1.68, 6.92], [-2.91, -0.0, 9.35], [-1.45, 0.84, 11.72], [-2.92, 1.69, 14.07], [-2.9, -0.0, 16.4], [-4.36, 4.19, 6.92], [-4.36, 2.51, 9.35], [-2.91, 3.36, 11.72], [-4.36, 4.2, 14.17], [-4.35, 2.54, 16.6], [-5.81, -3.36, 6.92], [-1.45, 7.55, 9.35], [-5.81, 3.36, 11.72], [-5.79, -3.35, 14.08], [-1.45, 7.56, 16.43], [-1.45, 4.19, 6.92], [-1.45, 2.51, 9.35], [-5.81, -1.68, 11.72], [-1.47, 4.21, 14.07], [-1.47, 2.52, 16.4], [-1.45, -0.84, 6.92], [-2.91, 5.03, 9.35], [-1.45, 5.88, 11.72], [-1.44, -0.85, 14.08], [-2.93, 5.04, 16.61], [-4.32, 0.21, 28.89], [-5.78, -0.07, 26.4], [-4.31, 0.22, 23.97], [-5.77, -0.06, 20.94], [-4.31, 0.24, 18.64], [-6.74, 1.05, 28.89], [-2.39, 5.81, 26.4], [-6.74, 1.06, 23.97], [-2.35, 5.83, 21.59], [-6.76, 1.08, 18.65], [-1.9, -0.63, 28.89], [-3.35, -0.91, 26.4], [-1.89, -0.62, 23.97], [-3.36, -0.88, 21.56], [-1.89, -0.64, 18.79], [-4.81, 2.73, 28.89], [-6.26, 2.45, 26.4], [-4.8, 2.74, 23.97], [-6.27, 2.44, 21.56], [-4.81, 2.72, 19.26], [-5.77, -3.98, 28.89], [-1.42, 0.77, 26.4], [-5.77, -3.97, 23.97], [-1.42, 0.78, 21.16], [-5.75, -3.95, 18.87], [-2.38, 1.89, 28.89], [-3.84, 1.61, 26.4], [-2.38, 1.9, 23.97], [-3.83, 1.59, 21.6], [-2.41, 1.91, 18.81], [-3.84, -2.3, 28.89], [-5.29, -2.58, 26.4], [-3.83, -2.29, 23.97], [-5.31, -2.56, 21.59], [-3.84, -2.27, 19.24], [-6.26, -1.46, 28.89], [-1.9, 3.29, 26.4], [-6.25, -1.45, 23.97], [-1.87, 3.29, 21.56], [-6.25, -1.47, 18.61], [-2.87, 4.41, 28.89], [-4.32, 4.13, 26.4], [-2.86, 4.42, 23.97], [-4.32, 4.14, 21.56], [-2.84, 4.41, 19.24]], "largest_force_eV_per_A": 0.017}, "run_times": ["structure search with the learned potential PET-MAD and D3 (80 atoms): 105 s on 16 vCPUs (Intel Xeon).", "r²SCAN+rVV10 relaxation of a slab in our DFT code, 3 runs (35 to 80 atoms): 20 to 297 s each on 16 vCPUs (AMD EPYC, Intel Xeon).", "r²SCAN+rVV10 single point of a slab in our DFT code, 3 runs (35 to 80 atoms): 38 to 266 s each on 16 vCPUs (AMD EPYC, Intel Xeon)."]}